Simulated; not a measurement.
{"formula": "Ac2ONF", "space_group": "P3m1", "property": "relaxed structure and formation energy", "method": {"name": "r²SCAN", "program": "dft", "known_error": "On oxides and halides in our tests, it missed measured formation enthalpies by 0.07 eV per atom and volumes by 1% on average."}, "notes": ["A learned potential took the relaxation's first steps, and DFT finished it. No distortion of lower symmetry was looked for, except any that an order of spins or orbitals brings, so the crystal may be unstable against one.", "The values with spin–orbit coupling rest on a further run, with no atom moved. All the others leave it out.", "The hull is built from a list of measured and predicted phases of these elements, in the same method. Most of those were relaxed by a learned potential and then loosely by DFT, which in a few left the potential's cell as it was.", "A label such as Ac1 counts that element's sites, in the structure's order.", "The formation energy is relative to fcc Ac, O₂ molecules, N₂ molecules and F₂ molecules.", "Our list of phases has no other structure of this formula, so none was compared.", "Actinium has no stable isotope, so this crystal is radioactive.", "The gap in r²SCAN is typically 20 to 30% too narrow, by our tests.", "With spin–orbit coupling a gap in r²SCAN is usually too narrow, so it needn't be nearer the real one than the gap without."], "structure": {"cell": {"a": 4.241, "c": 6.146}, "sites": [["Ac", "1a", 0, 0, 0], ["Ac", "1b", "1/3", "2/3", 0.4825], ["O", "1a", 0, 0, 0.4168], ["N", "1b", "1/3", "2/3", 0.0893], ["F", "1c", "2/3", "1/3", 0.7134]], "relaxed_in": "r²SCAN", "before_relaxation": {"source": "a calculated one from the Alexandria database", "space_group": "P3m1", "cell": {"a": 4.236, "c": 6.323}, "sites": [["Ac", "1a", 0, 0, 0], ["Ac", "1b", "1/3", "2/3", 0.4706], ["O", "1a", 0, 0, 0.4025], ["N", "1b", "1/3", "2/3", 0.0877], ["F", "1c", "2/3", "1/3", 0.7033]]}}, "values": {"formation_energy_eV_per_atom": -2.981, "energy_above_hull_meV_per_atom": 16, "cohesive_energy_eV_per_atom": 6.09, "band_gap_eV": 2.35, "gap_is_direct": false, "least_direct_gap_eV": 2.84, "density_g_per_cm3": 8.73, "volume_Å3_per_atom": 19.15, "magnetic_order": "none", "formation_energy_with_spin_orbit_eV_per_atom": -2.976, "band_gap_with_spin_orbit_eV": 2.1, "least_direct_gap_with_spin_orbit_eV": 2.83, "dimensions_of_bonding": 3, "is_polar": true, "nearest_neighbours_Å": {"Ac–N": 2.42, "Ac–O": 2.48, "Ac–F": 2.83}, "neighbours": {"Ac1": "3 N at 2.51 Å, 1 O at 2.56 Å and 3 F at 3.02 Å", "Ac2": "1 N at 2.42 Å, 3 O at 2.48 Å and 3 F at 2.83 Å", "O": "4 Ac (3 at 2.48 and 1 at 2.56 Å)", "N": "4 Ac (1 at 2.42 and 3 at 2.51 Å)", "F": "6 Ac (3 at 2.83 and 3 at 3.02 Å)"}, "shortest_distances_of_other_pairs_Å": {"Ac–Ac": 3.85}, "lowest_mixture_of_other_formulas": [{"formula": "AcOF", "space_group": "R-3m", "share_of_atoms": 0.6, "formation_energy_eV_per_atom": -4.134, "structure_is_by_analogy": true}, {"formula": "AcN", "space_group": "P6_3mc", "share_of_atoms": 0.4, "formation_energy_eV_per_atom": -1.291, "structure_is_from": "the Materials Project"}], "energy_above_that_mixture_meV_per_atom": 16}, "notes_on_the_results": {"notes": ["Through its 1 O, 3 N and 3 F, Ac1 shares edges with 12 Ac, and corners with 3 Ac. Through its 3 O, 1 N and 3 F, Ac2 shares edges with 12 Ac, and corners with 3 Ac.", "No moments survive from a start with parallel spins.", "The band gap is indirect, from H to Γ. The least direct gap lies at Γ."]}, "run_times": {"relaxation_and_ground_state": ["The learned potential PET-MAD, first guess at the structure, which DFT may not use (5 atoms): 13 s on 4 vCPUs (AMD EPYC).", "r²SCAN single point, 3 runs (5 atoms): from 5 s (72 k-points) to 35 s (144 k-points, spin-polarised) on 4 vCPUs (Intel Xeon), summing to 56 s.", "r²SCAN relaxation (5 atoms, 144 k-points, 7 steps): 59 s on 4 vCPUs (Intel Xeon).", "r²SCAN single point with band energies, 2 runs (5 atoms, 108 k-points): 10 s (bands at 37 k-points) and 17 s (bands at 104 k-points) on 4 vCPUs (Intel Xeon).", "r²SCAN+SOC single point with band energies (5 atoms, 72 k-points, bands at 10 k-points): 24 s on 4 vCPUs (Intel Xeon).", "r²SCAN+SOC single point with band energies (5 atoms, 72 k-points, with a search for the band edges over many further k-points): 30 s on 16 vCPUs (Intel Xeon).", "Together these used 20 vCPU-minutes."]}}